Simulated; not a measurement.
{"formula": "CsInTe2", "space_group": "C2/c", "property": "relaxed structure and ground state", "method": {"name": "PBE0", "program": "dft", "in_general": "The crystal is relaxed with density functional theory in a plane-wave PAW code, using PBE0, a hybrid functional with a quarter of exact exchange, with spin. DFT starts from a learned potential's guess (PET-MAD or PET-OMat) where that lies near the starting structure, and from the starting structure too where the guess goes far. A few collinear magnetic orders are tried wherever a moment survives, and the relaxation keeps the starting symmetry unless such an order lowers it. All this is at 0 K, for perfectly ordered crystals, without zero-point energy, spin–orbit coupling, a Hubbard U or long-range dispersion forces. Here r²SCAN relaxes each crystal first and searches its magnetic orders. PBE0 then relaxes it again on a coarser k-mesh, and its energy is corrected to the usual mesh by the change that r²SCAN shows between the two. In HSE06, where we tested it, that leaves an error of about 2 meV per atom in an insulator, and up to 20 in a metal. Where both functionals give a crystal no moments and a gap of over 0.15 eV, and r²SCAN shows that the coarser mesh displaces its structure, that is corrected in the same way.", "caveats": ["Here k is in the reciprocal axes of the conventional cell. PBE0 is meant for wide gaps. In our tests, those that it put under 5 eV were 0.5 eV too wide on average, though ZnO's and AgCl's were a little too narrow.", "Spin–orbit coupling, which is left out, may narrow this gap. In our tests on 257 tellurides, pooled over methods from PBE and r²SCAN to hybrids and G₀W₀, it took 0.2 eV off the gap in the median, and up to 0.6."]}, "structure": {"cell": {"a": 12.574, "b": 12.575, "c": 18.3, "beta": 99.87}, "sites": [["Cs", "8f", 0.036, 0.1867, 0.3958], ["Cs", "8f", 0.2163, 0.4367, 0.1129], ["In", "8f", 0.1029, 0.1885, 0.6657], ["In", "8f", 0.1453, 0.4368, 0.8335], ["Te", "4e", 0, 0.4242, 0.25], ["Te", "4e", 0, 0.95, 0.25], ["Te", "8f", 0.0455, 0.3129, 0.9293], ["Te", "8f", 0.2053, 0.0619, 0.5716], ["Te", "8f", 0.2373, 0.1872, 0.2507]], "relaxed_in": "PBE0", "starting_structure": "a measured one from the Crystallography Open Database", "before_relaxation": {"space_group": "C2/c", "cell": {"a": 12.355, "b": 12.362, "c": 18.105, "beta": 99.89}, "sites": [["Cs", "8f", 0.0361, 0.1874, 0.3966], ["Cs", "8f", 0.2154, 0.4372, 0.1108], ["In", "8f", 0.1031, 0.1877, 0.6654], ["In", "8f", 0.1458, 0.4369, 0.8336], ["Te", "4e", 0, 0.4222, 0.25], ["Te", "4e", 0, 0.9527, 0.25], ["Te", "8f", 0.0461, 0.3127, 0.9304], ["Te", "8f", 0.2049, 0.0614, 0.5698], ["Te", "8f", 0.235, 0.1878, 0.2507]]}}, "values": {"volume_Å3_per_atom": 44.54, "density_g_per_cm3": 4.69, "formation_energy_eV_per_atom": -0.912, "band_gap_eV": 2.91, "least_direct_gap_eV": 2.91, "magnetic_order": "none"}, "measured": ["Measured at an unlisted temperature: a = 12.355 Å, b = 12.362 Å, c = 18.105 Å and β = 99.89° (Lin et al., Inorganic Chemistry, 2013; COD 4336326). The relaxed volume is 4.7% larger. In the measured cell, the relaxed fractional coordinates put every atom within 0.04 Å of its measured place."], "notes_on_the_results": {"notes": ["Relaxed CsInTe₂: space group C2/c, 32 atoms in the primitive cell, 44.54 Å³ per atom, 4.69 g/cm³", "Neighbours: Cs1 has 8 Te (6 at 3.87 to 3.98 and 2 at 4.47 to 4.50 Å) and 2 Cs at 4.45 Å. Cs2 has 8 Te (6 at 3.98 to 4.01 and 2 at 4.50 to 4.52 Å) and 2 Cs at 4.45 Å. In1 and In2 have 4 Te at 2.79 to 2.81 Å [InTe₄ tetrahedron, angles 104 to 114°]. Te1, Te2 and Te5 have 2 In at 2.79 Å (102 to 103° apart) and 4 Cs at 3.97 to 4.01 Å. Te3 has 2 In at 2.80 Å (104° apart) and 4 Cs (2 at 3.87 to 3.98 and 2 at 4.50 to 4.52 Å). Te4 has 2 In at 2.81 Å (105° apart) and 4 Cs at 3.87 to 4.50 Å.", "Formation energy: −0.912 eV per atom, from bcc Cs (space group Im-3m), tetragonal In (space group I4/mmm) and trigonal Te (space group P3_121).", "Magnetism: no moments.", "r²SCAN had relaxed the crystal to 44.48 Å³ per atom.", "Band gap (PBE0): 2.91 eV, direct, at Γ. The valence bands are as high at the zone-boundary point k = (0.5, 0.5, 0), to within 0.01 eV. Spin–orbit coupling, which is left out, may narrow this gap. In our tests on 257 tellurides, pooled over methods from PBE and r²SCAN to hybrids and G₀W₀, it took 0.2 eV off the gap in the median, and up to 0.6. On this structure r²SCAN's gap is 1.90 eV, and direct. Here k is in the reciprocal axes of the conventional cell. PBE0 is meant for wide gaps. In our tests, those that it put under 5 eV were 0.5 eV too wide on average, though ZnO's and AgCl's were a little too narrow."]}, "run_times": {"this_calculation": ["The learned potential PET-MAD, first guess at the structure, which DFT may not use (32 atoms): 13 s on 4 vCPUs (AMD EPYC).", "r²SCAN single point, 2 runs (32 atoms): 18 s (30 k-points) and 54 s (9 k-points, spin-polarised) on 16 vCPUs.", "r²SCAN single point (32 atoms, 9 k-points): 19 s on 4 vCPUs (AMD EPYC).", "r²SCAN relaxation, 2 runs (32 atoms): 23 s (9 k-points, 6 steps) and 72 s (30 k-points, 2 steps) on 16 vCPUs.", "PBE0 relaxation (32 atoms, 9 k-points, 7 steps): 6.1 min on 32 vCPUs (AMD EPYC).", "r²SCAN single point with band energies, 2 runs (32 atoms, 9 k-points): 37 s (bands at 28 k-points) and 68 s (bands at 46 k-points) on 16 vCPUs (Intel Xeon).", "PBE0 single point with band energies (32 atoms, 4 k-points, bands at 1 k-point): 62 s on 32 vCPUs (Intel Xeon).", "Together these used 5.0 vCPU-hours."]}}